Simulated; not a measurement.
{"reaction": "IrI → Ir + I", "what": "Loss of I from iridium monoiodide as a radical, in the gas", "about": "Each species is calculated as one uncharged molecule in vacuum, in its lowest form found, whatever its form in a real solid, liquid or vapour. Molecules are chosen to fill series, and some have never been made.", "series": ["Loss of I from MI as a radical, in the gas", "Loss of X from IrX as a radical, in the gas", "Loss of I from IrIₙ as a radical, in the gas"], "method": {"program": "The DFT code, in Gaussian basis sets, with all electrons and scalar relativity (X2C).", "structures": "Shapes, conformers and spins were searched with the learned potential OrbMol-v2. The lowest few of each spin were then relaxed in PBE0-D3(BJ), which also gave the harmonic vibrations. That used x2c-TZVPPall on C and H, and the energies' basis on other atoms.", "energies": "Single points on those structures, each with a search for lower electronic states, in x2c-TZVPPall (quadruple zeta from K on) with added diffuse functions, and with no counterpoise correction. Open shells are unrestricted, and so is a singlet where that lowers it. Each species has the spin that is lowest in ωB97M-V, which is the main method. ωB97M(2) is a double hybrid. Its second-order term can fail badly for a partly filled d shell, above all in the first row.", "CCSD(T)": "On restricted Hartree–Fock orbitals, in x2c-TZVPPall, plus MP2's change on going to x2c-QZVPPall with added diffuse functions. Hf to Hg instead have cc-pwCVTZ-PP and cc-pwCVQZ-PP, with core potentials. The valence is correlated, with any shells just under it, and the rest is frozen. It isn't extrapolated to a complete basis.", "thermal_terms": "An ideal gas at 1 bar, of rigid rotors with PBE0-D3(BJ)'s unscaled harmonic vibrations. The entropy of modes under about 100 cm⁻¹ is damped by Grimme's formula. Only one conformer counts, so entropies and free energies of floppy molecules are rough. All the methods share these terms, and the spin–orbit shift.", "charges_and_bond_orders": "Intrinsic charges and spin populations come from the DFT code's own form of intrinsic atomic orbitals, and bond orders are Wiberg–Mayer indices in similar orbitals.", "spin_orbit_coupling": "Only degenerate radicals' first-order lowering is counted, from their PBE0 orbitals, or for a free atom from the DFT code's built-in PBE atom."}, "check_against_measurements": "This reaction counts as unchecked, as the check had too few cases like it. On 30 measured transition metals' bond enthalpies (nearly all to F, Cl or methyl, and none of them to Zr or Hf), ωB97M-V is off by a mean of 18 kJ/mol (4.8%), and passes the marks that were set beforehand.", "check_of_the_search": "Of 139 random reactions that were searched again, with 2.5 times the effort and other random starts, 0 of 263 species and 2 of 32 saddles came out over 4 kJ/mol lower. The largest fall in a barrier was 41 kJ/mol (13%). The reaction enthalpies moved by a mean of 0.1 kJ/mol (0.04%). That leaves out 1 whose repeat hadn't ended.", "doubts": ["IrI has a degenerate ground state, whose spin–orbit lowering (about 65 kJ/mol to first order) is treated only roughly, and may be missed in part or wholly. Every method shares that error.", "Ir has a degenerate ground state, whose spin–orbit lowering (about 64 kJ/mol to first order) is treated only roughly, and may be missed in part or wholly. Every method shares that error."], "products_less_reactants": {"enthalpy_at_298_K_kJ_per_mol": {"ωB97M-V": 243.0, "PBE0-D3(BJ)": 256.5, "r²SCAN-D4": 266.0, "ωB97M(2)": 258.8, "CCSD(T)": 236.6}, "agreement": "The 5 values agree on its sign. They span 29 kJ/mol, or 12% of ωB97M-V's.", "its_parts_kJ_per_mol": {"ωB97M-V electronic energy": 272.5, "spin–orbit shift": -30.5, "PBE0-D3(BJ) zero-point energy": -1.3, "heating to 298 K": 2.3}, "PBE0-D3(BJ)_entropy_at_298_K_J_per_mol_K": 100, "ωB97M-V_Gibbs_energy_at_1_bar_kJ_per_mol": {"298 K": 213, "500 K": 193, "700 K": 172}, "D3(BJ)_dispersion's_part_of_PBE0's_value_kJ_per_mol": 4.7}, "the_broken_bond_in_PBE0-D3(BJ)": {"ligand": "I", "distances_Å": {"Ir–I": 2.448}, "bond_order": 1.22, "relaxed_force_constant_N_per_m": 224, "ligand's_intrinsic_charge_e": -0.16, "ligand's_Bader_charge_e": -0.11, "electronic_energy_to_part_the_unrelaxed_fragments_kJ_per_mol": 285, "their_relaxation_afterwards_kJ_per_mol": {"the rest": 0, "the ligand": 0}}, "ceilings_on_the_rate": {"method": "A rough ceiling, as no path was searched: the equilibrium constant, times the rate at which the two products would rejoin if every collision of hard spheres 5 Å across did so, and at most kT/h. A barrier to rejoining, a change of spin or the need to line up makes the real rate lower, perhaps by powers of ten. It's the forward rate alone, in the high-pressure limit, so a small molecule at a reactor's pressure can be far slower, and a surface far faster. The rates aren't checked against measurements, and an error of 10 kJ/mol changes one 8-fold at 300 °C. The methods share their entropies, whose error can be tenfold too, and isn't in the spread.", "200 °C": {"log10_of_the_rate_per_s": {"ωB97M-V": -12.0, "PBE0-D3(BJ)": -13.4, "r²SCAN-D4": -14.5, "ωB97M(2)": -13.7, "CCSD(T)": -11.3}, "spread_across_methods_in_powers_of_ten": 3.2, "in_ωB97M-V": {"set_by": "the products' parting", "ΔH_kJ_per_mol": 244, "log10_of_the_prefactor_of_exp(−ΔH/RT)_per_s": 15.0}}, "300 °C": {"log10_of_the_rate_per_s": {"ωB97M-V": -7.3, "PBE0-D3(BJ)": -8.5, "r²SCAN-D4": -9.4, "ωB97M(2)": -8.7, "CCSD(T)": -6.7}, "spread_across_methods_in_powers_of_ten": 2.7, "in_ωB97M-V": {"set_by": "the products' parting", "ΔH_kJ_per_mol": 244, "log10_of_the_prefactor_of_exp(−ΔH/RT)_per_s": 15.0}}, "400 °C": {"log10_of_the_rate_per_s": {"ωB97M-V": -4.0, "PBE0-D3(BJ)": -5.1, "r²SCAN-D4": -5.8, "ωB97M(2)": -5.3, "CCSD(T)": -3.5}, "spread_across_methods_in_powers_of_ten": 2.3, "in_ωB97M-V": {"set_by": "the products' parting", "ΔH_kJ_per_mol": 245, "log10_of_the_prefactor_of_exp(−ΔH/RT)_per_s": 15.0}}}, "species": [{"species": "IrI", "name": "iridium monoiodide", "formula": "IIr", "spin": "triplet", "⟨S²⟩_in_ωB97M-V": 2.006, "spins_tried": ["singlet", "triplet", "quintet"], "electronic_energies_of_other_low_spins_over_this_one_kJ_per_mol": {"broken-symmetry singlet (a mixture of spins, with ⟨S²⟩ = 1.00 in ωB97M-V)": {"ωB97M-V": 34.4, "PBE0-D3(BJ)": 31.6, "r²SCAN-D4": 35.0, "ωB97M(2)": 31.5}}, "starts_relaxed": {"by the learned potential": 30, "by DFT, until clearly higher": 3}, "in_PBE0-D3(BJ)": {"bonds_to_the_centre": [{"ligand": "I", "count": 1, "distances_Å": {"Ir–I": 2.448}, "bond_order": 1.22, "relaxed_force_constant_N_per_m": 224, "ligand's_intrinsic_charge_e": -0.16}], "centre's_charge_e": {"intrinsic": 0.16, "Bader": 0.11}, "centre's_intrinsic_spin_population": 1.9, "dipole_moment_D": 2.31, "highest_filled_level_eV": -6.67, "orbital_gap_eV": 3.28, "zero_point_energy_kJ_per_mol": 1.3, "entropy_at_298_K_J_per_mol_K": 275, "strongest_harmonic_infrared_bands_[cm⁻¹,km/mol]": [[223, 5]], "atoms_Å": "Ir 0.000 0.000 0.000; I -2.394 0.068 -0.505"}}, {"species": "Ir", "name": "iridium atom", "formula": "Ir", "spin": "quartet", "⟨S²⟩_in_ωB97M-V": 3.756, "spins_tried": ["doublet", "quartet"], "electronic_energies_of_other_low_spins_over_this_one_kJ_per_mol": {"broken-symmetry doublet (a mixture of spins, with ⟨S²⟩ = 1.75 in ωB97M-V)": {"ωB97M-V": 50.1, "PBE0-D3(BJ)": 49.2, "r²SCAN-D4": 46.2, "ωB97M(2)": 56.3}}, "in_PBE0-D3(BJ)": {"centre's_intrinsic_spin_population": 3.0, "dipole_moment_D": 0.0, "highest_filled_level_eV": -6.04, "orbital_gap_eV": 2.54, "zero_point_energy_kJ_per_mol": 0.0, "entropy_at_298_K_J_per_mol_K": 194, "atoms_Å": "Ir 0.000 0.000 0.000"}}, {"species": "I", "name": "iodine atom", "formula": "I", "smiles": "[I]", "spin": "doublet", "⟨S²⟩_in_ωB97M-V": 0.753}], "run_times": ["search over shapes, conformers and spins, with the learned potential OrbMol-v2 (2 atoms): 9 s on 4 vCPUs (AMD EPYC).", "PBE0-D3(BJ) relaxations and vibrations, in the DFT code, 3 runs (1 to 2 atoms): 6 to 859 s each on 4 vCPUs (AMD EPYC).", "single points in four functionals, with PBE0's charges and bond orders, in the DFT code, 5 runs (1 to 2 atoms): 7 to 399 s each on 4 vCPUs (AMD EPYC).", "PBE0 single points without and with spin–orbit coupling, in the DFT code, 3 runs (1 to 2 atoms): 4 to 30 s each on 4 vCPUs (AMD EPYC).", "CCSD(T) in a triple-zeta basis, and MP2 in a quadruple-zeta one, in the DFT code (2 atoms): 171 s on 8 vCPUs (AMD EPYC).", "CCSD(T) in a triple-zeta basis, and MP2 in a quadruple-zeta one, in the DFT code, 2 runs (1 atoms): 5 to 22 s each on 4 vCPUs (AMD EPYC).", "PBE0-D3(BJ) single points of the two unrelaxed fragments, in the DFT code (1 atoms): 18 s on 4 vCPUs (AMD EPYC)."]}